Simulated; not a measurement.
{"formula": "Y2WO6", "space_group": "P4_2/mnm", "property": "spin–orbit splittings at the band edges", "method": {"name": "r²SCAN with spin–orbit coupling", "program": "dft", "known_error": "In our tests on 11 semiconductors with no atom heavier than tellurium, r²SCAN's split-off energies were typically 5% under the measured ones (in Carrier and Wei, arXiv:cond-mat/0403409), while its gaps are usually too narrow, and its spin splittings have had only one test against measurement (Sakano et al., arXiv:1205.3005)."}, "notes": ["The bands, and so the gap, were made self-consistent with spin–orbit coupling, with no atom moved.", "The crystal has an inversion, which with time reversal keeps every level twofold, so no band's spins are split.", "The remaining notes are on the crystal's structure and ground state.", "In a wide-gap oxide of Ti, V, Nb, Ta, Mo or W, the gap in r²SCAN is typically 0 to 15% below the measured edge of absorption, by our tests."], "values": {"r²SCAN_gap_without_the_coupling_eV": 3.09, "r²SCAN_gap_with_the_coupling_eV": 3.03, "valence_top_at": "Γ", "conduction_bottom_at": "Γ", "valence_spin_splitting_meV": 0, "valence_spin_splitting_coefficient_α_eV_Å": 0, "conduction_spin_splitting_meV": 0, "conduction_spin_splitting_coefficient_α_eV_Å": 0}, "structure": {"cell": {"a": 4.957, "c": 9.911}, "sites": [["Y", "4e", 0, 0, 0.3325], ["W", "2a", 0, 0, 0], ["O", "4f", 0.2748, 0.2748, 0], ["O", "8j", 0.3161, 0.3161, 0.3554]], "relaxed_in": "r²SCAN", "starting_structure": "a calculated one from the Alexandria database"}, "ground_state": {"method": "r²SCAN", "program": "dft", "energy_above_hull_meV_per_atom": 95, "magnetic_order": "none"}, "notes_on_the_results": {"notes": ["Without the coupling, neither edge is a threefold level that lies clear of the other bands, so no split-off energy is given.", "The remaining notes are on the crystal's structure and ground state.", "The crystal lies 95 meV per atom above another structure of this formula, one from the Materials Project in space group P2/c."]}, "run_times": {"this_property": ["r²SCAN+SOC single point with band energies (18 atoms, 75 k-points, with a search for the band edges over many further k-points): 15 s on 16 vCPUs (AMD EPYC)."]}}